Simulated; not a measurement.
{"formula": "SrCa2WN4", "space_group": "Pbca", "property": "Bader charges", "method": {"name": "r²SCAN, with Bader's analysis of the density", "program": "our DFT code", "known_error": "In our tests on over 100 crystals, our DFT code's and VASP's mean charges of an element differed by 0.01 e in the median, and by about 0.3 e at most, in perchlorates, where our DFT code's match a calculation with all the electrons."}, "notes": ["A Bader charge is not an oxidation state: in a salt it's usually smaller, and in an alloy it also counts how the atoms share the space.", "Our own script averages the atoms' charges, and gives any maximum of the density on a bond between two like atoms of a non-metal or metalloid to those atoms.", "The values leave out spin–orbit coupling.", "The remaining notes are on the crystal's structure and ground state.", "The gap in r²SCAN is typically 20 to 30% too narrow, by our tests."], "values": {"mean_charges_e": {"Sr": 1.52, "Ca": 1.5, "W": 2.25, "N": -1.69}, "mean_basin_volumes_Å3": {"Sr": 19.0, "Ca": 12.8, "W": 12.2, "N": 19.1}}, "structure": {"cell": {"a": 9.284, "b": 11.32, "c": 10.15}, "sites": [["Sr", "8c", 0.1881, 0.118, 0.2221], ["Ca", "8c", 0.0284, 0.1018, 0.6216], ["Ca", "8c", 0.1322, 0.6395, 0.533], ["W", "8c", 0.1913, 0.1118, 0.8983], ["N", "8c", 0.0535, 0.0042, 0.8385], ["N", "8c", 0.1056, 0.2309, -0.0014], ["N", "8c", 0.1829, 0.5268, 0.0063], ["N", "8c", 0.2068, 0.6738, 0.7566]], "relaxed_in": "r²SCAN", "starting_structure": "a measured one from the Crystallography Open Database"}, "ground_state": {"method": "r²SCAN", "program": "our DFT code", "energy_above_hull_meV_per_atom": 0, "magnetic_order": "none"}, "run_times": {"this_property": ["Our DFT code, r²SCAN single point with Bader charges (64 atoms, 54 k-points): 58 s on 16 vCPUs (AMD EPYC)."]}}